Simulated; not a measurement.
{"formula": "Sc3Zr3PdTe2", "space_group": "P-62m", "property": "electric field gradients and quadrupole couplings", "method": {"name": "r²SCAN", "program": "our DFT code", "known_error": "In our tests on 74 crystals, 83 quadrupole couplings of various elements lay typically 10% from the measured ones, and within 25% four times in five, though small ones can be far off."}, "notes": ["The gradients are for atoms at rest. Vzz is the tensor's principal value of largest size. A coupling is the size of eQVzz/h, for the isotope's tabulated quadrupole moment Q (Stone, IAEA, INDC(NDS)-0833, 2021).", "Spin–orbit coupling is left out, which can move the gradients at and beside Te. In our tests it moved some heavy elements' by next to nothing, and Bi's in Bi₂Se₃ by over half.", "The gradient at Pd is what is left of large parts that cancel. In our repeats of gradients over 0.3 × 10²¹ V/m² that passed our other checks, our DFT code's and VASP's sizes differed by over a quarter at 3 of 36 sites of Pd and 12 of 55 of Pt."], "caution": "Some of these results are doubtful; see the notes after them.", "structure": {"cell": {"a": 7.839, "c": 3.661}, "sites": [["Sc", "3f", 0.2474, 0, 0], ["Zr", "3g", 0.593, 0, 0.5], ["Pd", "1b", 0, 0, 0.5], ["Te", "2c", "1/3", "2/3", 0]], "relaxed_in": "r²SCAN", "starting_structure": "a calculated one from the Open Quantum Materials Database"}, "values": {"sites": {"Sc": {"Vzz_1e21_V_per_m2": -2.65, "asymmetry": 0.1, "Vzz_axis": "along c", "isotope": "45Sc", "quadrupole_coupling_size_MHz": 14.1, "highest_NQR_line_MHz": 3.02}, "Zr": {"Vzz_1e21_V_per_m2": -5.21, "asymmetry": 0.82, "isotope": "91Zr", "quadrupole_coupling_size_MHz": 22.2, "highest_NQR_line_MHz": 6.04}, "Pd": {"Vzz_1e21_V_per_m2": 17.8, "asymmetry": 0.0, "isotope": "105Pd", "quadrupole_coupling_size_MHz": 285, "highest_NQR_line_MHz": 85.4}, "Te": {"Vzz_1e21_V_per_m2": -8.87, "asymmetry": 0.0}}}, "ground_state": {"method": "r²SCAN", "program": "our DFT code", "energy_above_hull_meV_per_atom": 60, "magnetic_order": "none"}, "notes_on_the_results": {"notes": ["At Zr, Pd and Te, a coarser mesh of k-points may change the gradient by up to a quarter, or by 0.04 × 10²¹ V/m² where it is small.", "Where the asymmetry is near 1, Vzz's sign and axis say little."]}, "run_times": {"this_property": ["Our DFT code, r²SCAN single point with electric field gradients (9 atoms, 2,662 k-points): 11 s on 16 vCPUs (AMD EPYC).", "Our DFT code, r²SCAN single point with electric field gradients (9 atoms, 1,088 k-points): 62 s on 4 vCPUs (Intel Xeon).", "Together these used 7.1 vCPU-minutes."]}}